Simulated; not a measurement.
{"property": "energy of a planar fault", "host": "Pd", "host_structure": "fcc", "fault": "twin lamella three spacings thick on (1 1 1)", "series": ["The twin lamella three spacings thick on (1 1 1) in fcc crystals", "Planar faults in fcc Pd"], "definition": "The energy is the excess over the perfect crystal, for each unit of the fault's area. The energy is the whole inclusion's, with both its faces.", "method": "r²SCAN, with plane waves and PAW, in a periodic cell of 12 atoms with no vacuum, and one fault in its 27 Å. The stacking defines the structure, so none was searched for. The atoms and the cell relaxed along the normal, keeping the threefold symmetry. The plane waves faded out smoothly about a cutoff of 390 eV, with Gaussian smearing of 0.2 eV, and energies are taken to zero width. It was relaxed on 22×22×3 k-points, and its energy is on 40×40×4. r²SCAN gives the perfect crystal a moment of up to 0.39 μB an atom, though it isn't a magnet, so every run was without spin. PBEsol, RPBE and LDA repeated it as single points on r²SCAN's structures, at 360, 360 and 360 eV. The structures were scaled by 0.992 for PBEsol, 1.018 for RPBE and 0.982 for LDA, which brings the pure host to that functional's own volume. There is no spin–orbit coupling, and no vibration or temperature. Neighbours are listed out to 3.37 Å, or to 1.22 times the nearest one's distance if that is more.", "known_errors": "Against measured intrinsic faults in eight fcc metals, three of them from compilations, the median error was 7% (11 mJ/m²) in r²SCAN, 9% in PBEsol and 21% in RPBE. Other stackings weren't checked, nor any hcp metal but Co. Cells half as long again moved 14 faults' energies by 1.2 mJ/m² (0.5%) on average, and at most by 9 (2.5%). A metal's expansion is an estimate, corrected by the finer mesh's stress and a guessed stiffness, and can differ by 0.05 Å from its relaxed structure's.", "fault_energy_mJ_per_m2": {"r2SCAN": 156, "PBEsol": 160, "RPBE": 124, "LDA": 174}, "agreement": "The methods agree on the sign. They span 50, or 33% of their mean size.", "at_the_fault_r2SCAN": {"energy_for_each_cell_of_the_plane_meV": 64.3, "area_of_that_cell_ang2": 6.62, "on_the_coarser_mesh_mJ_per_m2": 154, "expansion_along_the_normal_ang": 0.04, "before_relaxing_mJ_per_m2": 159, "layers_by_cubic_or_hexagonal_stacking": "cccchcchcccc", "nearest_inequivalent_atoms": [{"element": "Pd", "height_ang": -3.4, "stacking": "hexagonal", "neighbours_ang": "6 Pd at 2.765, 6 Pd at 2.774", "bader_charge_e": 0.0}, {"element": "Pd", "height_ang": -1.13, "stacking": "cubic", "neighbours_ang": "9 Pd at 2.764, 3 Pd at 2.774", "bader_charge_e": 0.0}]}, "perfect_crystal_r2SCAN": {"space_group": "Fm-3m (225)", "unstrained_cell_to_which_the_indices_refer": {"a_ang": 3.91, "b_ang": 3.91, "c_ang": 3.91, "alpha": 90.0, "beta": 90.0, "gamma": 90.0}, "bulk_modulus_at_fixed_shape_and_sites_GPa": 184, "atoms": [{"element": "Pd", "neighbours_ang": "12 Pd at 2.765", "bader_charge_e": 0.0}]}, "structure_r2SCAN": {"space_group": "P-3m1 (164)", "cell_ang": [[2.765, 0.0, 0.0], [1.382, 2.394, 0.0], [0.0, 0.0, 27.127]], "atoms_ang": ["Pd 0.000 0.000 -0.020", "Pd 2.765 1.596 2.237", "Pd 1.382 0.798 4.494", "Pd 0.000 0.000 6.750", "Pd 2.765 1.596 9.019", "Pd 0.000 0.000 11.288", "Pd 1.382 0.798 13.542", "Pd 2.765 1.596 15.811", "Pd 1.382 0.798 18.081", "Pd 0.000 0.000 20.336", "Pd 2.765 1.596 22.593", "Pd 1.382 0.798 24.850"]}, "run_times": ["r²SCAN relaxation of the perfect crystal, in the DFT code (1 atoms): 13 s on 8 vCPUs (AMD EPYC).", "r²SCAN relaxation of a fault, with single points of it and of the perfect crystal, in the DFT code (12 atoms): 106 s on 16 vCPUs (Intel Xeon).", "PBEsol search for the perfect crystal's volume, in the DFT code (1 atoms): 3 s on 8 vCPUs (AMD EPYC).", "PBEsol single points on r²SCAN's structures, in the DFT code (12 atoms): 52 s on 16 vCPUs (Intel Xeon).", "RPBE search for the perfect crystal's volume, in the DFT code (1 atoms): 6 s on 8 vCPUs (AMD EPYC).", "RPBE single points on r²SCAN's structures, in the DFT code (12 atoms): 52 s on 16 vCPUs (Intel Xeon).", "LDA search for the perfect crystal's volume, in the DFT code (1 atoms): 5 s on 8 vCPUs (AMD EPYC).", "LDA single points on r²SCAN's structures, in the DFT code (12 atoms): 95 s on 16 vCPUs (Intel Xeon)."]}